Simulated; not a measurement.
{"formula": "HfCoZn2", "space_group": "Pmmn", "property": "Bader charges", "method": {"name": "r²SCAN, with Bader's analysis of the density", "program": "our DFT code", "known_error": "In our tests on over 100 crystals, our DFT code's and VASP's mean charges of an element differed by 0.01 e in the median, and by about 0.3 e at most, in perchlorates, where our DFT code's match a calculation with all the electrons."}, "notes": ["A Bader charge is not an oxidation state: in a salt it's usually smaller, and in an alloy it also counts how the atoms share the space.", "Our own script averages the atoms' charges, and gives any maximum of the density on a bond between two like atoms of a non-metal or metalloid to those atoms.", "Electrons between the atoms, as in an electride, count as an atom's unless the density has a maximum there.", "The values leave out spin–orbit coupling.", "The remaining notes are on the crystal's structure and ground state.", "r²SCAN puts the magnetic metals Cr, Fe and Co too low in energy beside many of their compounds, so one that has been made can seem unstable, most of all where that element is among its competing phases."], "caution": "The crystal's structure or ground state is in some doubt; see the notes after the results.", "structure": {"origin_choice": 2, "cell": {"a": 4.316, "b": 5.551, "c": 4.869}, "sites": [["Hf", "2a", 0.25, 0.25, 0.1149], ["Co", "2b", 0.25, 0.75, 0.1908], ["Zn", "4e", 0.25, 0.5044, 0.6389]], "relaxed_in": "r²SCAN", "starting_structure": "a guess, made by putting other elements into a known structure and scaling its cell"}, "values": {"mean_charges_e": {"Hf": 1.46, "Co": -0.77, "Zn": -0.34}, "mean_basin_volumes_Å3": {"Hf": 13.9, "Co": 15.3, "Zn": 14.5}}, "ground_state": {"method": "r²SCAN", "program": "our DFT code", "energy_above_hull_meV_per_atom": 61, "magnetic_order": "antiferromagnetic"}, "repeats": [{"of": "Bader's analysis", "report": ["The program critic2 divided VASP's r²SCAN density of our DFT code's structure among the atoms by Bader's method.", "Bader charges, in e, as each element's mean: Hf +1.43, Co −0.75 and Zn −0.34."]}], "notes_on_the_results": {"notes": ["The remaining notes are on the crystal's structure and ground state.", "Started from a learned potential's guess instead, DFT relaxes the crystal into another form, with space group Pmmn and 14.88 Å³ per atom, which is 11 meV per atom lower, and which the energy above the hull doesn't count.", "Only some starts reach its moments, and DFT often gives such a metal moments that the real one lacks, so this one's may not be real."]}, "run_times": {"this_property": ["Our DFT code, r²SCAN single point with Bader charges (16 atoms, 378 k-points, spin-polarised): 69 s on 16 vCPUs (AMD EPYC)."]}}